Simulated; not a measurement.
{"formula": "CdP4", "space_group": "P2_1/c", "property": "an insulator's quasiparticle gap, as photoemission measures it", "method": {"name": "G₀W₀, starting from the crystal as relaxed in r²SCAN", "program": "dft", "settings": {"start": "HSE06"}, "as_run": ["G₀W₀ from HSE06, by the DFT code, on the structure that r²SCAN relaxed in the DFT code, with the screening's full dependence on frequency and without spin–orbit coupling or phonons."], "by_quantity": ["band gap, least direct gap: G₀W₀ from HSE06"], "in_general": "One step of many-body perturbation theory corrects a starting functional's band edges for screened exchange and correlation. Excitons, phonons and spin–orbit coupling, which usually lower absorption edges, are left out. Started from r²SCAN it averaged 0.1 eV above 24 simple solids' measured gaps, and started from HSE06 0.3, scattering by 0.2. From r²SCAN, shallow filled d levels left gaps too narrow, by 1.4 eV in CuCl and 0.5 in ZnO, probably partly because our basis is incomplete. The DFT code calculates the quasiparticle levels. Our own scripts extrapolate them in plane waves and k-points, interpolate the corrections onto the crystal's denser bands, and for heavy atoms may estimate spin–orbit coupling from its effect in r²SCAN."}, "notes": ["G₀W₀ from HSE06, by the DFT code, on the structure that r²SCAN relaxed in the DFT code, with the screening's full dependence on frequency and without spin–orbit coupling or phonons."], "caution": "Some of these results are doubtful; see the notes after them.", "structure": {"cell": {"a": 5.29, "b": 5.176, "c": 7.662, "beta": 99.48}, "sites": [["Cd", "2a", 0, 0, 0], ["P", "4e", 0.2622, 0.2104, 0.7517], ["P", "4e", 0.3995, 0.602, 0.1002]], "relaxed_in": "r²SCAN", "starting_structure": "a measured one from the Crystallography Open Database"}, "values": {"band_gap_by_G₀W₀_from_HSE06_in_eV": 1.18, "least_direct_gap_by_G₀W₀_from_HSE06_in_eV": 1.34, "excess_of_the_least_direct_gap_over_the_band_gap_by_G₀W₀_from_HSE06_in_eV": 0.16}, "notes_on_the_results": {"notes": ["Band gap by G₀W₀: 1.18 eV, indirect, from Γ to a point near k = (0.11, 0, −0.18). At their nearest, the two edges' k-points lie 0.18 Å⁻¹ apart. The least direct gap is 1.34 eV, at a point near k = (0.04, 0, −0.04). Here k is in the reciprocal axes of the conventional cell.", "In HSE06, G₀W₀'s two edge states lie 1.03 eV apart. With bare exact exchange in place of HSE06's exchange and correlation they would lie 5.6 eV apart, so screening takes back 4.4 eV. The quasiparticles' weights Z are 0.78 at the top and 0.80 at the bottom.", "Convergence: 72 k-points, with the screening and the empty bands cut off at 100 eV, give an unconverged 1.08 eV. Extrapolating the mesh, from 36 and 72 points, changes that by −0.01 eV. Extrapolating the basis, by runs with harder PAW files and cutoffs of up to 260 eV on a coarser mesh, from r²SCAN, and by a remainder that is fitted to higher cutoffs in small cells, changes it by +0.11 eV. An edge lies between the mesh's points, where the correction is interpolated. The numerical error is about ±0.06 eV, mostly from the basis.", "Spin–orbit coupling changes r²SCAN's gap by under 0.02 eV."], "on_the_method": {"caveats": ["An edge lies between the mesh's points, where the correction is interpolated. The numerical error is about ±0.06 eV, mostly from the basis."], "uncertainty_of_the_calculation": {"band gap": "0.06 eV"}}}, "run_times": {"this_calculation": ["G₀W₀@HSE06 quasiparticle energies with their ground state (10 atoms, 36 k-points, 510 bands, 100 eV screening cutoff): 7.7 min on 16 vCPUs (Intel Xeon).", "G₀W₀@HSE06 quasiparticle energies with their ground state (10 atoms, 72 k-points, 510 bands, 100 eV screening cutoff): 35 min on 60 vCPUs (AMD EPYC).", "G₀W₀@r²SCAN quasiparticle energies with their ground state, 3 runs (10 atoms, 4 k-points): from 31 s (510 bands, 100 eV screening cutoff) to 2.0 min (1,036 bands, 165 eV screening cutoff) on 4 vCPUs, summing to 3.5 min.", "G₀W₀@r²SCAN quasiparticle energies with their ground state (10 atoms, 4 k-points, 2,010 bands, 260 eV screening cutoff): 5.3 min on 16 vCPUs (Intel Xeon).", "r²SCAN single point with band energies, 2 runs (10 atoms, 108 k-points): 6 s (bands at 3 k-points) and 12 s (bands at 35 k-points) on 4 vCPUs.", "r²SCAN+SOC single point with band energies (10 atoms, 72 k-points, with a search for the band edges over many further k-points): 2.8 min on 16 vCPUs (Intel Xeon).", "Together these used 39 vCPU-hours."]}}